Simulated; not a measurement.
{"material": "amorphous Si₀.₉Zn₀.₁O₁.₉ on monolayer MoS₂", "family": "amorphous insulators on monolayer channels", "design": {"channel": "MoS2", "host": "Si", "guest": "Zn", "share": 0.1, "nitrogen": 0}, "what": "one cell of amorphous Si₀.₉Zn₀.₁O₁.₉", "formula": "Zn4O76Si36", "method": "Quenched from the melt with the learned potential PET-MAD, which also gave the vibrations, and relaxed with its cell in r²SCAN (our DFT code). The gap with vibrations is from one snapshot, so its difference from the gap at rest is noisy. A gap is at Γ. It passes over one filled level for every 20 anions, and up to as many empty ones that are spread over fewer than ten atoms. The optical permittivity is from r²SCAN in VASP.", "check_against_measurements": {"summary": "This method failed its check, against 20 barriers for holes by photoemission on MoS₂ and WS₂ of one or more layers. A change of insulator was 1.31 eV off (root mean square), where 0.5 was allowed and predicting no change gives 1.28. The values were 1.0 eV off, and the worst, one each of TiO₂ and ZnO, 2.5 eV. Three changes of channel on silica were 0.95 eV off, against 0.57. Six conduction edges by internal photoemission were from 0.4 eV too low to 1.4 eV too high. These figures are from before hydrogen was tethered to the anions in the melt. The channel's gap, which the barrier for electrons subtracts, is unchecked, as are the density, the permittivity and the bonds.", "properties": {}}, "caveats": ["By our own rule, a cell is partly crystallised if its cations' strongest Bragg peak is over half a perfect crystal's. Glassy ones have 0.15 to 0.4 of it, and some lie between.", "The hybrid's gaps of these glasses can miss those of real films by about 2 eV either way. Silica's is 9.9 eV against a measured 8.9 (Afanas'ev and Stesmans, 2000)."], "quench_ps": 13.8, "partly_crystallised": false, "density_g_cm3": 2.364, "optical_permittivity_zz": 2.153, "gap_ev": {"r2scan": 5.031, "hse06": 6.274, "dielectric_dependent_pbe0": 9.294, "dielectric_dependent_pbe0_with_vibrations": 9.291}, "cations": {"Si": {"anions_around": 4.0, "median_bond_angstrom": 1.621}, "Zn": {"anions_around": 2.75, "median_bond_angstrom": 1.883}}, "largest_force_left_ev_angstrom": 0.047, "structure_from_learned_potential": {"lattice_angstrom": [[12.07, 0.0, 0.0], [0.0, 12.07, 0.0], [0.0, 0.0, 12.07]], "sites_fractional": [["O", 0.2757, 0.335, 0.1465], ["O", 0.2613, 0.2692, 0.9319], ["O", 0.5723, 0.5046, 0.9301], ["O", 0.0139, 0.7683, 0.2281], ["Si", 0.0575, 0.4699, 0.3751], ["O", 0.5285, 0.3011, 0.3562], ["O", 0.4377, 0.8347, 0.7359], ["Si", 0.9222, 0.0539, 0.3504], ["Si", 0.0776, 0.5437, 0.9765], ["Si", 0.5885, 0.8391, 0.4581], ["O", 0.0075, 0.9574, 0.8656], ["Si", 0.7121, 0.8546, 0.832], ["Si", 0.27, 0.9304, 0.2508], ["O", 0.3851, 0.6917, 0.8834], ["Si", 0.7301, 0.087, 0.9238], ["O", 0.8044, 0.5589, 0.2271], ["Si", 0.905, 0.2079, 0.7962], ["Si", 0.504, 0.5681, 0.2383], ["Si", 0.3056, 0.1477, 0.8956], ["Si", 0.6181, 0.7983, 0.2188], ["O", 0.7728, 0.4863, 0.8341], ["O", 0.2017, 0.0627, 0.9152], ["O", 0.8932, 0.355, 0.1583], ["O", 0.6398, 0.9567, 0.4997], ["Si", 0.9803, 0.5967, 0.574], ["Si", 0.8994, 0.4696, 0.7937], ["O", 0.5, 0.1689, 0.1773], ["O", 0.7517, 0.7833, 0.2296], ["O", 0.3761, 0.7541, 0.1145], ["O", 0.259, 0.2297, 0.3389], ["O", 0.1962, 0.7792, 0.7875], ["Si", 0.9583, 0.287, 0.2521], ["O", 0.9015, 0.1238, 0.6897], ["O", 0.1949, 0.6495, 0.1828], ["O", 0.9719, 0.8924, 0.0665], ["O", 0.1663, 0.9175, 0.1657], ["Si", 0.2575, 0.6705, 0.8475], ["Si", 0.4654, 0.8004, 0.8612], ["O", 0.6934, 0.4127, 0.4706], ["O", 0.3318, 0.9701, 0.6163], ["O", 0.636, 0.1137, 0.3405], ["O", 0.8226, 0.8403, 0.9125], ["O", 0.0505, 0.5064, 0.5027], ["O", 0.4258, 0.8901, 0.955], ["O", 0.2616, 0.145, 0.5389], ["Si", 0.0363, 0.8926, 0.1817], ["O", 0.703, 0.3676, 0.255], ["O", 0.8058, 0.9895, 0.3634], ["O", 0.0255, 0.5762, 0.3022], ["O", 0.7429, 0.6446, 0.9777], ["O", 0.5621, 0.5148, 0.345], ["O", 0.3733, 0.9616, 0.1687], ["Zn", 0.7916, 0.6813, 0.1139], ["Si", 0.9099, 0.9325, 0.9558], ["O", 0.5155, 0.3092, 0.0091], ["O", 0.936, 0.2771, 0.5481], ["Zn", 0.781, 0.6625, 0.3573], ["O", 0.1422, 0.052, 0.7084], ["O", 0.2889, 0.8076, 0.3043], ["O", 0.9191, 0.5343, 0.6765], ["O", 0.999, 0.9813, 0.2725], ["Si", 0.5216, 0.175, 0.3104], ["Si", 0.0631, 0.6481, 0.1977], ["O", 0.738, 0.4402, 0.049], ["Si", 0.2578, 0.3717, 0.0168], ["O", 0.9002, 0.1747, 0.2932], ["O", 0.0834, 0.2615, 0.2135], ["O", 0.0123, 0.6, 0.082], ["O", 0.0697, 0.6889, 0.616], ["O", 0.7862, 0.191, 0.8583], ["O", 0.767, 0.137, 0.5173], ["O", 0.4131, 0.1231, 0.9734], ["O", 0.1737, 0.4231, 0.3289], ["O", 0.6778, 0.7378, 0.4665], ["Si", 0.7848, 0.4351, 0.1733], ["Si", 0.6229, 0.3962, 0.3601], ["Si", 0.2657, 0.0785, 0.6581], ["Si", 0.4354, 0.8731, 0.0872], ["O", 0.3302, 0.1417, 0.7609], ["O", 0.1371, 0.4293, 0.0113], ["Si", 0.2009, 0.3129, 0.2552], ["Si", 0.092, 0.0579, 0.8355], ["O", 0.3821, 0.6079, 0.276], ["Si", 0.5147, 0.1805, 0.0433], ["O", 0.5777, 0.6715, 0.1986], ["Si", 0.7063, 0.5228, 0.9464], ["O", 0.9618, 0.3762, 0.3556], ["O", 0.4295, 0.1139, 0.3872], ["O", 0.1775, 0.6271, 0.9443], ["Si", 0.4885, 0.4396, 0.0124], ["Zn", 0.7763, 0.7342, 0.5936], ["O", 0.6856, 0.9889, 0.8426], ["Si", 0.31, 0.7047, 0.2206], ["O", 0.2788, 0.7632, 0.5862], ["O", 0.0182, 0.1693, 0.8583], ["O", 0.2426, 0.5964, 0.7321], ["O", 0.8358, 0.0386, 0.993], ["O", 0.5985, 0.7891, 0.8716], ["O", 0.9875, 0.5217, 0.8812], ["O", 0.5678, 0.8703, 0.1168], ["Si", 0.1905, 0.7079, 0.6699], ["O", 0.7443, 0.8183, 0.7105], ["O", 0.6313, 0.1268, 0.0046], ["O", 0.5018, 0.4805, 0.1391], ["Si", 0.7075, 0.0501, 0.4328], ["Si", 0.298, 0.1245, 0.4102], ["Si", 0.8974, 0.1516, 0.5593], ["O", 0.5601, 0.8504, 0.3274], ["O", 0.2456, 0.0141, 0.3519], ["O", 0.9188, 0.3391, 0.7743], ["Zn", 0.8268, 0.359, 0.4953], ["O", 0.8806, 0.6536, 0.502], ["O", 0.3577, 0.4557, 0.9819], ["O", 0.4745, 0.8217, 0.5245], ["O", 0.9702, 0.0723, 0.4756], ["Si", 0.3811, 0.8468, 0.616]]}, "structure_after_r2scan": {"lattice_angstrom": [[11.868, -0.157, 0.293], [-0.157, 12.415, -0.495], [0.293, -0.495, 11.892]], "sites_fractional": [["O", 0.2797, 0.3227, 0.1478], ["O", 0.2575, 0.2605, 0.9312], ["O", 0.5761, 0.4978, 0.9379], ["O", 0.0113, 0.7731, 0.2362], ["Si", 0.0553, 0.4787, 0.3753], ["O", 0.5163, 0.3224, 0.3595], ["O", 0.4285, 0.8434, 0.7347], ["Si", 0.907, 0.0697, 0.3298], ["Si", 0.0863, 0.533, 0.9866], ["Si", 0.5918, 0.8428, 0.4491], ["O", 0.0137, 0.9449, 0.8697], ["Si", 0.7119, 0.8585, 0.8176], ["Si", 0.2632, 0.9354, 0.2457], ["O", 0.3933, 0.687, 0.8697], ["Si", 0.7387, 0.0798, 0.9349], ["O", 0.8134, 0.564, 0.2213], ["Si", 0.9201, 0.196, 0.7986], ["Si", 0.5049, 0.5775, 0.243], ["Si", 0.3097, 0.1426, 0.8956], ["Si", 0.6274, 0.7929, 0.2006], ["O", 0.7789, 0.4578, 0.8353], ["O", 0.2077, 0.0548, 0.9179], ["O", 0.8954, 0.359, 0.1531], ["O", 0.621, 0.9676, 0.4904], ["Si", 0.982, 0.5864, 0.593], ["Si", 0.9121, 0.4484, 0.8023], ["O", 0.4945, 0.1793, 0.1824], ["O", 0.762, 0.7832, 0.2077], ["O", 0.3818, 0.7533, 0.1168], ["O", 0.2373, 0.2404, 0.3538], ["O", 0.1962, 0.7684, 0.8089], ["Si", 0.9512, 0.2942, 0.2472], ["O", 0.9133, 0.1279, 0.6766], ["O", 0.1992, 0.6539, 0.1934], ["O", 0.9615, 0.863, 0.0597], ["O", 0.163, 0.9088, 0.1576], ["Si", 0.2623, 0.6609, 0.8452], ["Si", 0.4653, 0.7988, 0.8499], ["O", 0.6771, 0.4316, 0.4829], ["O", 0.3471, 0.9701, 0.5966], ["O", 0.6242, 0.138, 0.3543], ["O", 0.8197, 0.834, 0.8932], ["O", 0.0628, 0.5111, 0.5069], ["O", 0.4276, 0.8843, 0.9552], ["O", 0.2492, 0.1391, 0.5458], ["Si", 0.0286, 0.8861, 0.1747], ["O", 0.7033, 0.3817, 0.2616], ["O", 0.7872, 0.0076, 0.3473], ["O", 0.0257, 0.5853, 0.3144], ["O", 0.7579, 0.6326, 0.9721], ["O", 0.5654, 0.5341, 0.3488], ["O", 0.3771, 0.9604, 0.1689], ["Zn", 0.8323, 0.6766, 0.099], ["Si", 0.9078, 0.9176, 0.9548], ["O", 0.5244, 0.3075, 0.0136], ["O", 0.9115, 0.2919, 0.5542], ["Zn", 0.7557, 0.6671, 0.3326], ["O", 0.1515, 0.0246, 0.7078], ["O", 0.2826, 0.825, 0.3078], ["O", 0.9372, 0.5101, 0.6898], ["O", 0.9841, 0.9908, 0.2486], ["Si", 0.513, 0.1946, 0.3169], ["Si", 0.065, 0.6544, 0.2118], ["O", 0.7378, 0.438, 0.0508], ["Si", 0.2583, 0.3626, 0.0227], ["O", 0.885, 0.185, 0.2782], ["O", 0.0788, 0.2608, 0.2103], ["O", 0.0169, 0.603, 0.0913], ["O", 0.0612, 0.688, 0.6397], ["O", 0.8027, 0.1755, 0.8702], ["O", 0.7523, 0.1401, 0.5289], ["O", 0.417, 0.1264, 0.9719], ["O", 0.1716, 0.431, 0.3188], ["O", 0.6927, 0.7556, 0.4548], ["Si", 0.7877, 0.439, 0.1729], ["Si", 0.6149, 0.4153, 0.3672], ["Si", 0.2712, 0.0684, 0.6526], ["Si", 0.4415, 0.8681, 0.0861], ["O", 0.336, 0.1328, 0.758], ["O", 0.1398, 0.4258, 0.0288], ["Si", 0.1962, 0.3118, 0.2579], ["Si", 0.0997, 0.0417, 0.8377], ["O", 0.3881, 0.6329, 0.2892], ["Si", 0.5172, 0.1846, 0.0472], ["O", 0.587, 0.6656, 0.187], ["Si", 0.7128, 0.5124, 0.948], ["O", 0.9551, 0.3862, 0.3558], ["O", 0.4143, 0.1353, 0.3882], ["O", 0.1917, 0.6062, 0.9444], ["Si", 0.4911, 0.4326, 0.0193], ["Zn", 0.7843, 0.7336, 0.5871], ["O", 0.6849, 0.9861, 0.85], ["Si", 0.314, 0.716, 0.2291], ["O", 0.2692, 0.7704, 0.5923], ["O", 0.028, 0.1515, 0.8568], ["O", 0.2455, 0.5978, 0.7189], ["O", 0.8368, 0.024, 0.0021], ["O", 0.5999, 0.7848, 0.8495], ["O", 0.9927, 0.5066, 0.8964], ["O", 0.5762, 0.8613, 0.1055], ["Si", 0.1878, 0.7085, 0.6798], ["O", 0.7426, 0.8412, 0.6867], ["O", 0.6375, 0.1289, 0.0167], ["O", 0.4905, 0.4783, 0.1506], ["Si", 0.6905, 0.0635, 0.4324], ["Si", 0.2802, 0.1361, 0.4109], ["Si", 0.886, 0.1655, 0.5544], ["O", 0.5652, 0.8425, 0.317], ["O", 0.2292, 0.0293, 0.341], ["O", 0.9419, 0.3228, 0.7882], ["Zn", 0.8069, 0.3752, 0.5096], ["O", 0.8769, 0.6261, 0.5283], ["O", 0.3613, 0.4419, 0.9847], ["O", 0.4792, 0.8073, 0.5193], ["O", 0.9591, 0.0965, 0.4532], ["Si", 0.3814, 0.8475, 0.6106]]}, "run_times": ["r²SCAN and HSE06 on the channel in our DFT code, 2 runs (3 to 12 atoms): 8 to 30 s each on 16 vCPUs (AMD EPYC, Intel Xeon).", "melt, quench and vibrations of the glass with PET-MAD, 6 runs (116 atoms): 1,247 to 2,965 s each on 4 vCPUs (AMD EPYC, Intel Xeon).", "r²SCAN relaxation of the glass in our DFT code, 6 runs (116 atoms): 167 to 259 s each on 16 vCPUs (AMD EPYC, Intel Xeon).", "levels of the glass in our DFT code, once with HSE06 and twice with dielectric-dependent PBE0, 6 runs (116 atoms): 216 to 389 s each on 16 vCPUs (AMD EPYC, Intel Xeon).", "melt and quench of the film with PET-MAD, 16 runs (140 atoms): 1,826 to 2,728 s each on 4 vCPUs (AMD EPYC).", "relaxation of the sheet on the film with PET-MAD and D3, 16 runs (176 atoms): 410 to 1,169 s each on 4 vCPUs (AMD EPYC).", "r²SCAN+rVV10 relaxation of the stack in our DFT code, 16 runs (176 atoms): 52 to 173 s each on 16 vCPUs (AMD EPYC, Intel Xeon)."]}